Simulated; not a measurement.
{"series": "Ta through sheets with two chalcogen vacancies, one in each face and as close as they can be", "what_changes": "the sheet", "about": "These values are gathered from the members' own records, and the series may have further members that aren't given here. A pair of members is compared in the methods that have both. The methods disagree on it if two put it in opposite orders, each by more than any stated margin, and it's otherwise too close to tell if one is within that margin. Signs are counted likewise. A percentage is null where the mean size is within the margin. Agreement between methods doesn't show that they're right.", "quantities": [{"quantity": "the barrier for one neutral atom to pass through, from where it lands on the upper face (0 where it falls into the opening; a low one can hide a deep trap, as it leaves out the energy to get away), in eV", "methods_and_checks": ["Plane-wave PAW DFT in our DFT code, on a neutral, free-standing sheet. r²SCAN+rVV10 (in TaS₂ and NbS₂, rev-vdW-DF2) relaxed the minima and paths, which the learned potential PET-MAD-S 1.6 proposed, and the other functionals are single points at its structures. The barriers are unchecked, as we found no measured one for a metal's passage through a known opening. Against related measurements, mostly on supported sheets or bulk crystals, r²SCAN+rVV10 missed two of our marks. Taking a top under the free atom's energy plus 0.3 eV as passable, it gave 4 of 5 reported outcomes (3 of them inferred with DFT's help), but not the only one that was blocked, Au at bilayer silica. For K on graphene it gave a binding 46% (0.46 eV) stronger, and a height just over 7% lower, than those on graphite, against marks of 25% and 7%. It met our marks on 6 bond lengths in graphene's holes (1.2% off on average; 4 are EXAFS fits of N-doped carbon powders) and on adatoms' sites and magnetism (5 of 6 right, but not Co's site). The search can miss a lower path or minimum. A second one, with other random starts and twice the effort, moved 5 of 58 random cases' barriers by over 0.1 eV: one down by 0.4 eV (53%), and four up by 8 to 14%. Another learned potential led DFT to a barrier over 0.1 eV lower in 2 of 27 (by 4 to 5%), and to such a deeper minimum in 1 of 28 (by 7% of its binding). Cells about twice as large moved 10 barriers by 0.05 eV on average (1.5% of their mean, but 45% of the smallest), and their binding energies by up to 7%, though the cases that depend most on the k-mesh weren't among them. In 4 cases VASP, on the same structures, differed by up to 0.02 eV in the barrier (at most 8%) and up to 0.13 eV in the binding energy (29% of that one)."]}, {"quantity": "the atom's binding energy in the deepest minimum that was found at the opening with the sheet's atoms in their places, from the free atom (positive where it binds), in eV", "methods_and_checks": ["Plane-wave PAW DFT in our DFT code, on a neutral, free-standing sheet. r²SCAN+rVV10 (in TaS₂ and NbS₂, rev-vdW-DF2) relaxed the minima and paths, which the learned potential PET-MAD-S 1.6 proposed, and the other functionals are single points at its structures. The barriers are unchecked, as we found no measured one for a metal's passage through a known opening. Against related measurements, mostly on supported sheets or bulk crystals, r²SCAN+rVV10 missed two of our marks. Taking a top under the free atom's energy plus 0.3 eV as passable, it gave 4 of 5 reported outcomes (3 of them inferred with DFT's help), but not the only one that was blocked, Au at bilayer silica. For K on graphene it gave a binding 46% (0.46 eV) stronger, and a height just over 7% lower, than those on graphite, against marks of 25% and 7%. It met our marks on 6 bond lengths in graphene's holes (1.2% off on average; 4 are EXAFS fits of N-doped carbon powders) and on adatoms' sites and magnetism (5 of 6 right, but not Co's site). The search can miss a lower path or minimum. A second one, with other random starts and twice the effort, moved 5 of 58 random cases' barriers by over 0.1 eV: one down by 0.4 eV (53%), and four up by 8 to 14%. Another learned potential led DFT to a barrier over 0.1 eV lower in 2 of 27 (by 4 to 5%), and to such a deeper minimum in 1 of 28 (by 7% of its binding). Cells about twice as large moved 10 barriers by 0.05 eV on average (1.5% of their mean, but 45% of the smallest), and their binding energies by up to 7%, though the cases that depend most on the k-mesh weren't among them. In 4 cases VASP, on the same structures, differed by up to 0.02 eV in the barrier (at most 8%) and up to 0.13 eV in the binding energy (29% of that one)."], "members": [{"member": "monolayer 1H-MoSe₂", "r²SCAN+rVV10": 6.61, "HSE06+rVV10": 6.96, "rev-vdW-DF2": 6.54, "RPBE": 5.59}, {"member": "monolayer 1H-MoS₂", "r²SCAN+rVV10": 6.48, "HSE06+rVV10": 6.82, "rev-vdW-DF2": 6.42, "RPBE": 5.45}, {"member": "monolayer 1H-MoTe₂", "r²SCAN+rVV10": 6.94, "HSE06+rVV10": 7.31, "rev-vdW-DF2": 6.89, "RPBE": 6.0}, {"member": "monolayer 1H-TaS₂", "rev-vdW-DF2": 7.48, "r²SCAN+rVV10": 7.46, "RPBE": 6.55}, {"member": "monolayer 1H-WSe₂", "r²SCAN+rVV10": 6.03, "HSE06+rVV10": 6.23, "rev-vdW-DF2": 5.98, "RPBE": 5.01}, {"member": "monolayer 1H-WS₂", "r²SCAN+rVV10": 5.85, "HSE06+rVV10": 6.03, "rev-vdW-DF2": 5.79, "RPBE": 4.8}, {"member": "monolayer 1T-HfSe₂", "r²SCAN+rVV10": 5.79, "HSE06+rVV10": 5.87, "rev-vdW-DF2": 5.71, "RPBE": 5.0}, {"member": "monolayer 1T-HfS₂", "r²SCAN+rVV10": 6.07, "HSE06+rVV10": 6.19, "rev-vdW-DF2": 6.02, "RPBE": 5.26}, {"member": "monolayer 1T-PtSe₂", "note": "In r²SCAN+rVV10 a minimum with an atom of the sheet out of its place lies 1.54 eV deeper. The finer k-mesh moved r²SCAN+rVV10's binding energy from 8.12 to 8.38 eV, so it probably depends on the cell's size too.", "r²SCAN+rVV10": 8.38, "HSE06+rVV10": 8.26, "rev-vdW-DF2": 8.1, "RPBE": 7.16}, {"member": "monolayer 1T-PtS₂", "note": "In r²SCAN+rVV10 a minimum with an atom of the sheet out of its place lies 1.57 eV deeper. In its deepest minimum the guest has taken the site of one Pt, which it has pushed 2.0 Å away. That minimum still counts, as that atom keeps at least half of its bonds. ", "r²SCAN+rVV10": 8.58, "HSE06+rVV10": 8.56, "rev-vdW-DF2": 8.44, "RPBE": 7.64}, {"member": "monolayer 1T-SnS₂", "note": "In r²SCAN+rVV10 a minimum with an atom of the sheet out of its place lies 1.15 eV deeper.", "r²SCAN+rVV10": 7.88, "HSE06+rVV10": 7.89, "rev-vdW-DF2": 7.73, "RPBE": 6.85}]}]}